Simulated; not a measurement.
{"formula": "CdZnTe2", "space_group": "I-42d", "property": "Seebeck coefficient against doping and temperature", "of": {"carriers": "holes"}, "method": {"name": "Boltzmann equation at a constant relaxation time, on r²SCAN's bands with spin–orbit coupling and without rVV10", "program": "Our DFT code and BoltzTraP2 26.3.1"}, "notes": ["BoltzTraP2 interpolated the bands from 111 k-points that symmetry leaves distinct, and misses further points near the edges by about 1 meV.", "Each mass is that of one parabolic band with as many holes and the same conductivity or Seebeck coefficient.", "The values without an axis are for grains of all orientations side by side.", "While one sign of carrier conducts, the coefficient depends on how the relaxation time changes with energy, and not on its length. The second set of values has scattering in proportion to the density of states, which in doped crystals missed measurements by more, nearly always falling short, and sometimes had the wrong sign.", "The highest power factor is sought among the dopings of 10¹⁷ to 10²¹ per cm³ that give the coefficient the carriers' own sign, and leave the Fermi level within 0.5 eV of the gap.", "Doping only moves the Fermi level in the static crystal's bands, which is crude at 10²¹ per cm³. Phonon drag and polarons are left out, and whether the crystal can be so doped or so heated isn't calculated.", "The remaining notes are on the crystal's structure and ground state.", "Only estimates put some other structures of this formula higher, so one may still be lower. They rest partly on a stored DFT result in VASP's r²SCAN+rVV10, shifted by a fit to the scale of our DFT code's r²SCAN+rVV10, and partly on a structure that a learned potential relaxed, and DFT didn't.", "The gap in r²SCAN+rVV10 is typically 20 to 30% too narrow, by our tests.", "With spin–orbit coupling a gap in r²SCAN+rVV10 is usually too narrow, so it needn't be nearer the real one than the gap without."], "caution": "Some of these results are doubtful; see the notes after them.", "structure": {"cell": {"a": 6.321, "c": 12.476}, "sites": [["Cd", "4a", 0, 0, 0], ["Zn", "4b", 0, 0, 0.5], ["Te", "8d", 0.2745, 0.25, 0.125]], "relaxed_in": "r²SCAN+rVV10", "starting_structure": "a calculated one from the Materials Project"}, "values": {"net_doping_per_cm3": [1e+18, 1e+19, 1e+20, 1e+21], "seebeck_coefficient_microvolt_per_K": {"300 K": [461, 268, 104, 29], "600 K": [557, 360, 176, 61], "900 K": [615, 418, 229, 90]}, "seebeck_coefficient_with_scattering_by_density_of_states_microvolt_per_K": {"300 K": [392, 208, 66, 5], "600 K": [494, 299, 123, 18], "900 K": [540, 353, 166, 34]}, "seebeck_coefficient_by_axis_microvolt_per_K": {"a": {"300 K": [462, 268, 104, 30], "600 K": [557, 360, 176, 60], "900 K": [615, 418, 228, 88]}, "c": {"300 K": [459, 266, 104, 29], "600 K": [556, 360, 177, 62], "900 K": [616, 419, 230, 93]}}, "conductivity_over_relaxation_time_1e18_per_ohm_m_s": {"300 K": [0.054, 0.54, 5.2, 39], "600 K": [0.051, 0.51, 4.9, 38], "900 K": [0.047, 0.47, 4.6, 38]}, "conductivity_over_relaxation_time_by_axis_1e18_per_ohm_m_s": {"a": {"300 K": [0.054, 0.54, 5.1, 39], "600 K": [0.051, 0.51, 4.9, 38], "900 K": [0.047, 0.47, 4.6, 37]}, "c": {"300 K": [0.055, 0.54, 5.2, 39], "600 K": [0.051, 0.51, 4.9, 39], "900 K": [0.048, 0.48, 4.6, 38]}}, "undoped_seebeck_coefficient_microvolt_per_K": {"900 K": -439}, "undoped_seebeck_coefficient_with_scattering_by_density_of_states_microvolt_per_K": {"900 K": -683}, "undoped_seebeck_coefficient_by_axis_microvolt_per_K": {"a": {"900 K": -441}, "c": {"900 K": -435}}, "undoped_conductivity_over_relaxation_time_1e18_per_ohm_m_s": {"900 K": 0.0021}, "undoped_conductivity_over_relaxation_time_by_axis_1e18_per_ohm_m_s": {"a": {"900 K": 0.0021}, "c": {"900 K": 0.0021}}, "undoped_carriers_of_each_sign_per_cm3": {"900 K": 8000000000000000.0}, "fermi_level_below_the_valence_band_top_eV": {"300 K": [-0.07, 0.0, 0.1, 0.38], "600 K": [-0.2, -0.08, 0.07, 0.37], "900 K": [-0.35, -0.17, 0.03, 0.35]}, "conductivity_mass_in_electron_masses": {"300 K": [0.52, 0.52, 0.55, 0.72], "600 K": [0.55, 0.56, 0.58, 0.73], "900 K": [0.59, 0.6, 0.61, 0.75]}, "seebeck_mass_in_electron_masses": {"300 K": [0.78, 0.78, 0.81, 0.98], "600 K": [0.82, 0.82, 0.84, 1.0], "900 K": [0.86, 0.86, 0.88, 1.1]}, "highest_power_factor_over_relaxation_time_1e10_W_per_m_K2_s": {"300 K": 5.7, "600 K": 16, "900 K": 30}, "doping_at_that_power_factor_per_cm3": {"300 K": 7e+19, "600 K": 2e+20, "900 K": 6e+20}, "seebeck_coefficient_at_that_power_factor_microvolt_per_K": {"300 K": 128, "600 K": 131, "900 K": 115}, "gap_of_these_bands_eV": 1.23}, "ground_state": {"method": "r²SCAN+rVV10", "program": "our DFT code", "energy_above_hull_meV_per_atom": 4, "magnetic_order": "none"}, "notes_on_the_results": {"notes": ["The bands have a gap of 1.23 eV, against a gap of 1.48 eV without spin–orbit coupling.", "Within 0.3 eV of their top, the valence bands have maxima at Γ (one valley) and at Γ (one valley, 0.01 eV lower).", "The undoped values hang on the gap, and the coefficient above all on the assumption that electrons and holes have the same relaxation time. At 900 K they hold only for a perfect crystal, since a real one's defects can outnumber so few carriers. At 300 and 600 K the gap is too wide for the sums to give them."], "on_the_method": {"known_error": "In our only tests with gaps over 1 eV in r²SCAN, on three oxides and TiCoSb, whose gaps reach 2.2 eV, it fell short of all 14 measured coefficients, typically by a third."}}, "run_times": {"this_property": ["Our DFT code, r²SCAN single point, 2 runs (8 atoms): 7 s (36 k-points) and 10 s (147 k-points) on 4 vCPUs (AMD EPYC).", "Our DFT code, r²SCAN single point with band energies, 2 runs (8 atoms, 36 k-points): 8 s (bands at 3 k-points) and 14 s (bands at 39 k-points) on 4 vCPUs (AMD EPYC).", "Our DFT code, r²SCAN+SOC single point with band energies, 4 runs (8 atoms, 36 k-points): from 13 s (bands at 17 k-points) to 30 s (bands at 60 k-points) on 16 vCPUs (AMD EPYC), summing to 83 s.", "BoltzTraP2, band interpolation and Boltzmann transport (8 atoms, 10 bands, 111 irreducible k-points): 9 s on 4 vCPUs (AMD EPYC).", "BoltzTraP2, band interpolation and search for valleys (8 atoms, 10 bands, 111 irreducible k-points): 8 s on 4 vCPUs (AMD EPYC).", "Together these used 26 vCPU-minutes."]}}